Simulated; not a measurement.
{"formula": "MgGa6", "space_group": "P4/nbm", "property": "Bader charges", "method": {"name": "r²SCAN, with Bader's analysis of the density", "program": "our DFT code", "known_error": "In our tests on over 100 crystals, our DFT code's and VASP's mean charges of an element differed by 0.01 e in the median, and by about 0.3 e at most, in perchlorates, where our DFT code's match a calculation with all the electrons."}, "notes": ["Sites are numbered by element in the order of the structure's list, and are given only where an element's atoms differ by 0.05 e or more.", "A Bader charge is not an oxidation state: in a salt it's usually smaller, and in an alloy it also counts how the atoms share the space.", "Our own script averages the atoms' charges, and gives any maximum of the density on a bond between two like atoms of a non-metal or metalloid to those atoms.", "Electrons between the atoms, as in an electride, count as an atom's unless the density has a maximum there."], "structure": {"origin_choice": 2, "cell": {"a": 6.012, "c": 7.245}, "sites": [["Mg", "2c", 0.75, 0.25, 0], ["Ga", "4g", 0.25, 0.25, 0.1694], ["Ga", "8m", 0.0832, 0.9168, 0.3526]], "relaxed_in": "r²SCAN", "starting_structure": "a calculated one, made by putting other elements into a structure from the Materials Project or the Crystallography Open Database and relaxing it with the learned potential PET-OMat"}, "values": {"mean_charges_e": {"Mg": 1.56, "Ga": -0.26}, "charges_of_unlike_sites_e": {"Ga1": -0.43, "Ga2": -0.18}, "mean_basin_volumes_Å3": {"Mg": 7.8, "Ga": 20.5}}, "ground_state": {"method": "r²SCAN", "program": "our DFT code", "energy_above_hull_meV_per_atom": 61, "magnetic_order": "none"}, "run_times": {"this_property": ["Our DFT code, r²SCAN single point with Bader charges (14 atoms, 320 k-points): 34 s on 4 vCPUs (AMD EPYC)."]}}